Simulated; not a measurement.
{"material": "amorphous SiO₂/largely crystalline HfO₂ with an oxide layer of 75% Mg and 25% Ca", "family": "dipole layers between amorphous silica and largely crystalline hafnia", "design": {"dopant": "Mg", "codopant": "Ca", "share": 25}, "added_cations_1e14_per_cm2": {"Ca": 1.81, "Mg": 5.44}, "method": "Learned potentials made this structure. NEP89 quenched the two films, and PET-MAD relaxed them, and then, with every mass set to 25 u, melted the middle of the stack at 5000 K, held it at 3200 K for 4.5 ps, cooled it to 1400 K in 9 ps and then to 100 K, and relaxed it. r²SCAN at 500 eV (PAW, Γ point, dipole correction) then relaxed it for up to 12 steps, towards 0.12 eV/Å. Atoms tagged 0 stayed where the potentials put them, and those tagged 2 moved as one body. The undoped stacks' and crystalline oxides' values were calculated beforehand in the DFT code, with the same PAW files. A threshold shift is the vacuum step of a blank, which is the same stack with a layer of HfO₂, less this stack's.", "check_against_measurements": "This method missed its check: for six elements, differences between mean shifts were 0.32 V off, where 0.25 was allowed and predicting no change gives 0.44. That supports a large change's direction, and not its size. The other quantities are unchecked. No measured shift was compared for Ca.", "limits": "There is no silicon channel, gate metal or fixed charge, and the layer was put at the interface by hand. The potentials have no explicit long-range electrostatics. PET-MAD's energies favour large dipoles more than r²SCAN's do, so it probably exaggerates differences between layers. The slab's free faces can set its gap. The melt's height is fixed by an assumed volume for each oxide, which the added thickness mostly repeats.", "note": "This is one small glass. Its step scatters from glass to glass by 0.6 to 1.2 V, depending on the layer, so only the mean of many is a prediction. A state's shares are as the DFT code divides it among the atoms, and another division would give other shares.", "zero_of_the_shifts": "The blank only adds HfO₂ to HfO₂, which should shift nothing, yet its vacuum step lies 0.26 ± 0.05 V from that of the stack with no layer, for an unknown cause. So the zero of these shifts is unsure by about that much, and those from the blank were mostly more negative than the measured ones.", "threshold_shift_of_all_cells_V": {"mean": -0.391, "standard_error": 0.074, "cells": 128, "mean_from_the_stack_with_no_layer": -0.126}, "r2SCAN": {"vacuum_step_hafnia_less_silica_eV": -1.927, "slab_gap_eV": 3.856, "highest_filled_state_shares": {"Si": 0.02, "O": 0.94, "Hf": 0.0, "Ca": 0.02, "Mg": 0.02}, "lowest_empty_state_shares": {"Si": 0.0, "O": 0.39, "Hf": 0.61, "Ca": 0.0, "Mg": 0.0}, "threshold_shift_V": 0.661, "largest_force_left_eV_per_angstrom": 0.078, "dopants": {"Ca": {"effective_coordination_number": 4.14, "oxygen_bond_angstrom": 2.339, "share_of_its_oxygens_on_Si": 0.71, "share_of_its_oxygens_on_Hf": 0.29}, "Mg": {"effective_coordination_number": 3.96, "oxygen_bond_angstrom": 2.005, "share_of_its_oxygens_on_Si": 0.76, "share_of_its_oxygens_on_Hf": 0.43}}, "Si_O_Si_bridges": 39, "oxygens_on_one_Si": 18, "O_O_bonds": 0}, "structure_from_the_learned_potentials": {"cell_angstrom": [10.5, 10.5, 28.0], "elements": "Si O Si O O O O O O Si O O Si O O O Si O O O Si O O O Si O O O O O Si O Si Si Si Si Si Si O O O O O Si Si O O O Si O O Si O Si Si O O Si O Si O O O O Si O O O O O Si O O O O Hf O O O O Hf O O Hf O Hf Hf O O O O O Hf O Hf O Hf O Hf Hf Hf O Hf O Hf O Hf O Hf O O Hf O O Hf O Hf O O O O O O Hf Hf Hf Hf O O O O Hf O O O O O O O O O Hf O O O Ca O O O Mg O Mg Mg O Mg Mg Ca O O Mg", "tags": "1101011001111011100000001111101011110001110010010010100110011011100100011222211212221212111121121112121222112221121122111211122112222222111122121111111111111111", "positions_angstrom": [[0.194, 3.326, 13.728], [5.593, 0.644, 14.222], [9.562, 9.841, 6.437], [9.923, 10.379, 11.612], [8.583, 8.67, 5.829], [0.217, 2.976, 12.108], [2.106, 10.386, 14.521], [3.155, 3.699, 7.992], [9.185, 4.072, 5.732], [5.151, 5.411, 15.636], [2.302, 7.561, 9.812], [1.578, 9.911, 10.014], [8.08, 8.226, 9.509], [2.905, 9.26, 7.725], [4.301, 9.301, 10.082], [5.837, 3.266, 10.023], [2.824, 9.043, 9.376], [1.441, 1.63, 7.428], [7.373, 2.01, 5.912], [2.531, 6.176, 7.442], [7.741, 3.559, 6.363], [5.068, 5.57, 7.722], [2.299, 7.861, 5.502], [6.284, 1.317, 8.183], [2.075, 1.292, 15.182], [1.123, 3.078, 9.712], [9.635, 8.678, 9.67], [4.582, 4.393, 12.246], [5.823, 0.316, 11.697], [8.574, 0.166, 7.454], [5.646, 9.312, 11.073], [7.752, 3.458, 8.019], [2.629, 6.346, 10.841], [7.02, 2.478, 9.138], [5.882, 3.738, 11.567], [6.483, 1.06, 12.972], [7.122, 0.737, 6.927], [2.515, 6.272, 5.825], [0.587, 4.054, 7.448], [0.556, 8.24, 12.004], [6.399, 2.647, 12.653], [3.633, 5.484, 9.868], [2.121, 0.061, 5.524], [1.067, 1.28, 5.859], [8.423, 5.718, 11.289], [4.037, 5.784, 5.348], [10.129, 0.573, 5.525], [3.226, 6.813, 12.247], [3.575, 5.255, 8.276], [0.416, 9.106, 6.949], [2.347, 3.904, 17.1], [7.108, 8.424, 6.528], [9.465, 4.653, 10.632], [5.492, 5.781, 6.162], [1.964, 9.177, 6.399], [7.095, 9.223, 10.302], [5.697, 8.201, 12.229], [1.657, 3.068, 8.164], [7.347, 8.009, 8.088], [0.454, 4.05, 10.816], [7.977, 6.754, 10.178], [6.373, 9.893, 6.369], [1.401, 5.295, 11.139], [1.37, 4.405, 13.953], [0.254, 9.279, 10.792], [0.985, 2.749, 5.15], [1.237, 5.369, 5.276], [8.086, 1.995, 10.188], [6.233, 7.219, 5.896], [6.572, 4.59, 5.836], [0.334, 4.105, 5.847], [7.044, 4.916, 11.783], [5.258, 0.921, 16.917], [2.255, 8.259, 21.03], [0.492, 3.326, 22.845], [4.004, 7.145, 21.316], [5.749, 5.739, 20.831], [5.748, 8.933, 17.565], [4.024, 6.75, 19.234], [7.508, 0.519, 22.782], [5.765, 0.192, 18.785], [4.0, 3.33, 22.843], [0.498, 0.517, 22.787], [3.997, 1.894, 21.318], [8.813, 6.359, 12.72], [0.503, 7.143, 21.323], [9.466, 5.359, 18.607], [7.495, 3.328, 22.841], [7.362, 1.664, 19.195], [2.002, 9.139, 17.688], [7.598, 9.766, 18.892], [4.289, 4.185, 18.666], [9.246, 4.478, 22.418], [9.345, 1.765, 16.974], [5.98, 5.422, 18.763], [2.242, 0.482, 20.833], [9.071, 0.696, 18.625], [0.853, 7.268, 15.395], [5.571, 9.775, 15.608], [2.245, 4.477, 22.418], [2.347, 0.337, 18.736], [5.747, 3.01, 21.023], [0.455, 7.893, 17.32], [3.996, 5.769, 22.784], [0.493, 1.892, 21.316], [4.01, 8.578, 22.845], [7.784, 8.319, 17.518], [0.416, 6.936, 19.133], [5.748, 4.479, 22.412], [7.503, 8.578, 22.843], [5.754, 8.262, 21.021], [3.849, 8.061, 17.652], [0.535, 1.368, 19.116], [9.246, 5.738, 20.837], [2.467, 5.148, 18.847], [6.146, 5.78, 14.412], [9.256, 9.73, 22.414], [9.257, 8.26, 21.029], [3.978, 9.608, 19.066], [5.396, 3.889, 16.184], [0.581, 2.016, 14.674], [0.508, 8.575, 22.85], [7.3, 7.016, 19.125], [1.528, 5.399, 15.766], [4.049, 2.711, 17.09], [7.499, 1.894, 21.312], [5.756, 9.727, 22.413], [7.672, 4.475, 18.533], [10.418, 4.71, 16.692], [5.751, 0.486, 20.831], [7.494, 5.771, 22.79], [7.503, 7.145, 21.317], [4.0, 0.519, 22.786], [2.245, 3.006, 21.033], [9.252, 0.485, 20.826], [2.24, 5.734, 20.835], [2.142, 1.336, 16.877], [3.918, 1.661, 19.027], [2.319, 6.527, 17.351], [9.128, 6.858, 17.197], [0.498, 5.767, 22.795], [2.255, 9.728, 22.418], [8.082, 0.864, 13.376], [9.246, 3.012, 21.024], [3.622, 5.452, 15.017], [8.92, 8.71, 12.967], [3.252, 2.408, 14.947], [9.152, 3.565, 14.146], [7.406, 8.987, 15.586], [3.39, 3.947, 13.706], [4.042, 8.531, 15.638], [9.105, 1.525, 11.645], [5.103, 6.412, 12.704], [9.649, 9.414, 17.57], [8.946, 1.741, 15.086], [7.855, 5.041, 13.848], [2.176, 8.345, 13.703], [0.609, 4.235, 19.093], [5.377, 6.358, 16.967], [0.525, 2.875, 17.531]]}, "structure_after_r2SCAN": {"cell_angstrom": [10.5, 10.5, 28.0], "elements": "Si O Si O O O O O O Si O O Si O O O Si O O O Si O O O Si O O O O O Si O Si Si Si Si Si Si O O O O O Si Si O O O Si O O Si O Si Si O O Si O Si O O O O Si O O O O O Si O O O O Hf O O O O Hf O O Hf O Hf Hf O O O O O Hf O Hf O Hf O Hf Hf Hf O Hf O Hf O Hf O Hf O O Hf O O Hf O Hf O O O O O O Hf Hf Hf Hf O O O O Hf O O O O O O O O O Hf O O O Ca O O O Mg O Mg Mg O Mg Mg Ca O O Mg", "tags": "1101011001111011100000001111101011110001110010010010100110011011100100011222211212221212111121121112121222112221121122111211122112222222111122121111111111111111", "positions_angstrom": [[-0.061, 3.324, 13.546], [5.396, 0.771, 14.032], [9.562, 9.841, 6.437], [9.929, 10.229, 11.805], [8.583, 8.67, 5.829], [0.025, 2.919, 11.959], [1.936, 10.467, 14.2], [3.155, 3.699, 7.992], [9.185, 4.072, 5.732], [4.852, 5.467, 15.403], [2.184, 7.549, 9.714], [1.473, 9.901, 10.004], [7.989, 8.293, 9.533], [2.905, 9.26, 7.725], [4.157, 9.33, 10.071], [5.803, 3.293, 9.934], [2.716, 9.045, 9.351], [1.441, 1.63, 7.428], [7.373, 2.01, 5.912], [2.531, 6.176, 7.442], [7.741, 3.559, 6.363], [5.068, 5.57, 7.722], [2.299, 7.861, 5.502], [6.284, 1.317, 8.183], [1.85, 1.351, 14.897], [1.069, 3.028, 9.68], [9.523, 8.805, 9.655], [4.449, 4.422, 12.099], [5.674, 0.466, 11.521], [8.574, 0.166, 7.454], [5.482, 9.411, 11.055], [7.752, 3.458, 8.019], [2.478, 6.341, 10.753], [7.004, 2.481, 9.117], [5.774, 3.802, 11.459], [6.342, 1.162, 12.815], [7.122, 0.737, 6.927], [2.515, 6.272, 5.825], [0.587, 4.054, 7.448], [0.569, 8.058, 11.855], [6.32, 2.766, 12.579], [3.577, 5.517, 9.851], [2.121, 0.061, 5.524], [1.067, 1.28, 5.859], [8.351, 5.718, 11.248], [4.037, 5.784, 5.348], [10.129, 0.573, 5.525], [3.098, 6.766, 12.156], [3.575, 5.255, 8.276], [0.416, 9.106, 6.949], [1.996, 3.971, 16.788], [7.108, 8.424, 6.528], [9.341, 4.657, 10.518], [5.492, 5.781, 6.162], [1.964, 9.177, 6.399], [6.91, 9.203, 10.295], [5.374, 8.401, 12.302], [1.657, 3.068, 8.164], [7.347, 8.009, 8.088], [0.312, 4.013, 10.708], [7.96, 6.838, 10.219], [6.373, 9.893, 6.369], [1.284, 5.249, 11.021], [1.095, 4.431, 13.713], [0.176, 9.226, 10.792], [0.985, 2.749, 5.15], [1.237, 5.369, 5.276], [8.048, 1.974, 10.173], [6.233, 7.219, 5.896], [6.572, 4.59, 5.836], [0.334, 4.105, 5.847], [6.89, 5.025, 11.67], [4.915, 0.966, 16.617], [1.89, 8.298, 20.71], [0.127, 3.365, 22.525], [3.639, 7.185, 20.997], [5.384, 5.778, 20.511], [5.414, 8.992, 17.261], [3.642, 6.808, 18.922], [7.143, 0.558, 22.462], [5.426, 0.246, 18.468], [3.635, 3.369, 22.524], [0.133, 0.556, 22.468], [3.632, 1.934, 20.999], [8.769, 6.236, 12.722], [0.139, 7.182, 21.004], [9.101, 5.429, 18.287], [7.131, 3.368, 22.521], [7.005, 1.712, 18.877], [1.652, 9.202, 17.385], [7.258, 9.816, 18.611], [3.906, 4.248, 18.4], [8.881, 4.517, 22.098], [9.023, 1.854, 16.725], [5.623, 5.435, 18.452], [1.877, 0.521, 20.514], [8.734, 0.746, 18.331], [0.476, 7.404, 15.03], [5.293, 9.8, 15.29], [1.881, 4.517, 22.099], [2.011, 0.391, 18.427], [5.383, 3.049, 20.704], [0.11, 7.963, 17.013], [3.631, 5.808, 22.465], [0.129, 1.931, 20.996], [3.645, 8.617, 22.525], [7.438, 8.371, 17.25], [0.073, 6.991, 18.818], [5.384, 4.518, 22.093], [7.138, 8.617, 22.523], [5.389, 8.301, 20.702], [3.512, 8.129, 17.357], [0.198, 1.416, 18.81], [8.882, 5.777, 20.518], [2.091, 5.22, 18.522], [5.916, 5.834, 14.244], [8.892, 9.77, 22.094], [8.892, 8.299, 20.71], [3.636, 9.664, 18.76], [5.121, 3.972, 16.01], [0.338, 2.034, 14.494], [0.144, 8.614, 22.531], [6.96, 7.034, 18.825], [1.199, 5.501, 15.446], [3.723, 2.77, 16.809], [7.134, 1.933, 20.992], [5.392, 9.767, 22.094], [7.328, 4.518, 18.195], [10.101, 4.831, 16.364], [5.386, 0.525, 20.511], [7.13, 5.81, 22.47], [7.139, 7.184, 20.998], [3.635, 0.558, 22.467], [1.88, 3.045, 20.713], [8.887, 0.524, 20.507], [1.875, 5.773, 20.515], [1.887, 1.374, 16.583], [3.576, 1.717, 18.731], [1.954, 6.619, 17.021], [8.788, 6.927, 16.874], [0.133, 5.806, 22.475], [1.89, 9.767, 22.099], [7.905, 0.903, 13.232], [8.881, 3.052, 20.705], [3.336, 5.503, 14.783], [9.342, 8.386, 13.287], [2.999, 2.495, 14.679], [8.911, 3.558, 13.973], [7.131, 9.039, 15.337], [3.115, 4.042, 13.416], [3.744, 8.559, 15.336], [9.033, 1.335, 11.578], [4.996, 6.481, 12.523], [9.317, 9.479, 17.28], [8.65, 1.76, 14.863], [7.604, 4.994, 13.741], [2.256, 8.411, 13.494], [0.23, 4.294, 18.771], [5.032, 6.442, 16.717], [0.184, 2.955, 17.21]]}, "run_times": ["melt and quench of 2 cells with the learned potential PET-MAD, 64 runs (160 atoms): 2,763 to 6,867 s each on 4 vCPUs (AMD EPYC).", "r²SCAN relaxation, 128 runs (160 atoms): 96 to 1,149 s each on 16 vCPUs (AMD EPYC, Intel Xeon).", "HSE06 single point, 4 runs (160 atoms): 396 to 776 s each on 16 vCPUs (AMD EPYC, Intel Xeon)."]}